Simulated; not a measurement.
{"formula": "Ti6RhIr5", "space_group": "C2/m", "property": "magnetic ground state among collinear orders", "method": {"name": "r²SCAN", "program": "dft", "known_error": "On metals with no moment on V to Ni or in an f shell in our tests, it told rightly whether a magnet has a net moment or is an antiferromagnet in 4 of 7, gave moments to 7 of 18 that have no magnetic order, and made weak magnets' moments several times too large. Its competing phases and elements may have used any of our builds. Put on one zero, their energies agreed within 0.13 meV per atom in nine of ten, but about one magnetic run in fifty ended in another state."}, "notes": ["The moments are spins alone, and a site's is that within a sphere whose radius is about 0.4 of its atom's shortest bond.", "A label such as Ti1 counts that element's sites, in the structure's order.", "The values with spin–orbit coupling rest on a further run, with no atom moved and the spins started along c. All the others leave it out."], "caution": "Some of these results are doubtful; see the notes after them.", "structure": {"cell": {"a": 13.621, "b": 5.87, "c": 4.523, "beta": 100.34}, "sites": [["Ti", "4g", 0, 0.2509, 0], ["Ti", "8j", 0.1637, 0.2503, 0.6897], ["Rh", "2c", 0, 0, 0.5], ["Ir", "2d", 0, 0.5, 0.5], ["Ir", "4i", 0.1713, 0, 0.1957], ["Ir", "4i", 0.3275, 0, 0.8001]], "relaxed_in": "r²SCAN", "starting_structure": "a calculated one from the Alexandria database"}, "values": {"magnetic_order": "antiferromagnetic", "kind_of_order_is_decided_in_this_method": false, "net_moment_μB_per_formula_unit": 0.0, "site_moments_μB": {"Ti1": [0.19, -0.19], "Ti2": [0.04, -0.04]}, "with_spin_orbit": {"sizes_of_spin_moments_μB": {"Ti": {"from": 0.04, "to": 0.19}}}, "without_it_on_the_same_k_points": {"sizes_of_spin_moments_μB": {"Ti": {"from": 0.04, "to": 0.21}}}, "list_of_orders": [{"order": "the ground state's order (spins opposed in all of the Ti1–Ti1 pairs at 4.52 Å and none at 6.82 Å)", "energy_meV_per_magnetic_atom": -1.4}, {"order": "no moments", "energy_meV_per_magnetic_atom": 0}]}, "ground_state": {"method": "r²SCAN", "program": "dft", "energy_above_hull_meV_per_atom": 15}, "notes_on_the_results": {"notes": ["By their coarse meshes of k-points, the list's energies can be several meV off.", "The magnetic order is undecided, since the lowest states are too close to rank with confidence. The values are for one of them. Spins are parallel out to 2.94 Å, and opposed in all of the Ti1–Ti1 pairs at 4.52 Å and in all at 5.39 Å. The spins form alternating (001) layers, 4.4 Å apart. Only some starts reach its moments, and DFT often gives such a metal moments that the real one lacks, so this one's may not be real.", "This is the lowest state found from 14 collinear starts. The list's distances and energies, per magnetic atom, are from rougher runs with fewer k-points, on the structure relaxed from parallel spins. With the two compared states relaxed and with the full k-points, this state lies 0.4 meV per magnetic atom below the state without moments. The atoms that count as magnetic here are 1/3 of the Ti."]}}